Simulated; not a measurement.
{"material": "amorphous B₈₀Si₁₁N₉ at 1.850 g/cm³", "nominal_atomic_percent": {"B": 80.0, "N": 9.0, "Si": 11.0}, "how_its_cells_were_made": "Learned potentials (NEPs) cooled 6 melts of about 100 atoms (starting temperature 2500 to 3100 K) at 5.5 to 6.7 K/ps, at the stated density. Of several coolings of each, the amorphous one of lowest energy was annealed by the learned potential PET-MAD. The amorphous ones were 5 from NEP89 and 1 from the NEP fitted to PBEsol. VASP, in r²SCAN+rVV10 without spin, then relaxed each glass's atoms at 0 K. Springs hindered gas molecules from forming while it was hot. The density is an input. So fast a quench leaves far more dangling bonds than a real film has, and the composition may really crystallise or unmix.", "cell": "Number 2 of 5. One cell's values scatter about the glass's.", "atoms_in_the_cell": {"B": 81, "N": 9, "Si": 11}, "structure": {"method": "A learned potential's quench, last relaxed in r²SCAN+rVV10 by our DFT code.", "cubic_cell_side_angstrom": 10.556, "positions_angstrom": {"B": [[4.68, 4.17, 0.15], [0.16, 4.93, 5.38], [5.67, 2.4, 3.98], [6.26, 1.36, 10.38], [9.29, 10.4, 2.96], [7.32, 1.84, 4.46], [0.36, 3.19, 5.01], [8.95, 4.91, 1.35], [8.39, 2.17, 1.94], [1.08, 3.57, 2.13], [10.3, 5.74, 3.87], [6.69, 4.57, 5.07], [4.04, 4.37, 9.0], [7.32, 7.25, 0.67], [10.31, 5.81, 0.76], [3.86, 9.83, 10.37], [1.6, 3.39, 7.41], [10.07, 5.19, 7.06], [5.8, 4.2, 9.33], [7.04, 2.82, 2.82], [6.41, 2.85, 5.62], [2.92, 2.88, 8.54], [4.02, 6.08, 8.11], [6.06, 3.09, 10.54], [1.38, 5.29, 6.78], [8.56, 2.73, 3.6], [4.74, 3.13, 8.0], [5.98, 4.22, 3.33], [3.24, 3.43, 10.23], [3.7, 4.56, 5.57], [7.19, 8.86, 6.25], [0.48, 4.76, 9.95], [0.28, 0.47, 1.28], [4.37, 4.67, 7.23], [7.18, 2.42, 0.97], [2.39, 5.67, 5.28], [9.25, 4.81, 10.25], [0.11, 2.37, 6.65], [0.79, 1.91, 2.09], [0.02, 2.85, 3.38], [9.92, 3.29, 9.79], [4.13, 0.39, 2.04], [1.84, 4.01, 5.64], [7.49, 0.18, 4.74], [10.33, 4.68, 2.34], [2.07, 0.68, 1.95], [4.59, 9.54, 8.88], [2.96, 0.71, 3.39], [6.64, 7.96, 8.79], [5.02, 0.38, 0.51], [10.12, 7.47, 1.66], [1.65, 6.14, 3.87], [10.3, 9.43, 1.87], [0.48, 7.06, 3.15], [6.09, 2.16, 7.16], [8.5, 8.4, 4.11], [2.37, 2.04, 10.06], [1.62, 2.4, 5.92], [3.18, 5.85, 6.7], [0.86, 4.81, 8.28], [1.22, 3.29, 0.28], [8.54, 3.46, 0.5], [7.75, 4.34, 3.68], [1.36, 9.72, 1.79], [9.58, 3.69, 6.09], [10.28, 3.6, 7.81], [2.91, 9.81, 1.2], [6.0, 5.31, 7.28], [4.37, 1.47, 3.52], [4.59, 9.41, 1.36], [6.17, 0.3, 7.09], [8.11, 3.36, 5.19], [3.23, 0.84, 0.4], [8.76, 5.44, 2.99], [9.75, 1.44, 2.67], [0.9, 8.27, 2.17], [5.14, 3.84, 4.82], [1.24, 4.91, 0.98], [6.1, 2.51, 8.97], [9.25, 7.13, 3.23], [8.58, 6.68, 1.67]], "N": [[7.0, 8.06, 7.45], [8.01, 8.05, 5.38], [6.69, 5.67, 6.07], [7.49, 7.31, 9.79], [9.06, 6.2, 7.53], [6.63, 5.14, 8.55], [8.3, 9.84, 3.84], [6.82, 10.18, 5.92], [4.87, 10.32, 7.78]], "Si": [[4.66, 7.51, 9.47], [5.34, 7.5, 1.22], [8.19, 5.84, 8.99], [7.87, 6.8, 6.49], [4.2, 1.29, 7.22], [9.64, 1.64, 8.24], [7.37, 1.0, 8.62], [2.57, 5.17, 2.37], [4.85, 5.21, 1.9], [2.97, 1.14, 5.24], [0.47, 1.43, 10.08]]}}, "density": {"method": "It's an input.", "g_per_cm3": 1.85}, "pressure": {"method": "The static pressure at that density, in r²SCAN+rVV10 by our DFT code.", "known_error": "It was within 1.5 GPa of VASP's in 19 films. It depends on the quench, and isn't a prediction of a deposited film's stress.", "gpa": -3.4}, "thermal_conductivity": {"method": "Calculated by the harmonic theory of Allen and Feldman, in r²SCAN+rVV10 without spin, by our plane-wave PAW DFT code. That relaxed the cell's atoms again at its volume, to 0.003 eV/Å, and found its force constants by perturbation theory, at 500 eV and the k-point (¼, ¼, ¼). They were interpolated to 4×4×4 wavevectors, with the long-ranged forces of the Born charges. A mode's diffusivity sums its couplings to the others by the heat flux, and we gave that sum's delta function a Gaussian's standard deviation of 1.9 meV, which is four spacings of the lower half of the modes. The modes have Bose–Einstein statistics, and the structure is frozen at every temperature. Anharmonicity, the long free paths of sound waves, any electrons' heat and a film's interfaces are left out.", "known_error": "It failed its check, and can read far too low. For 17 films of silicon nitride, silicon and carbon at room temperature, it gave a median 0.7 of the measured value, and 0.4 to 1.0 for eight in ten. It told them apart no better than one constant does. Hydrogenated silicon came out at a third of the measured value, and a bulk diamond-like carbon at under a tenth. Three carbon films read 0.8 to 1.5 at room temperature, and 0.4 to 0.9 at 100 K.", "cautions": ["Some of these results are doubtful; see the notes after them."], "at_300_k_w_per_m_k": 0.95, "along_x_y_and_z_at_300_k_w_per_m_k": [0.931, 0.831, 1.09], "by_temperature_w_per_m_k": {"100 K": 0.358, "150 K": 0.57, "200 K": 0.736, "250 K": 0.859, "300 K": 0.95, "400 K": 1.07, "500 K": 1.14, "600 K": 1.18}, "notes_on_the_results": {"cautions": ["In this cell, halving or doubling the Gaussian changes the value at 100 K by 19%."]}}, "dielectric_response": {"method": "Perturbation theory in r²SCAN+rVV10 by our DFT code, on a shifted 2×2×2 mesh, with the ions' part from the harmonic modes at Γ. One soft mode can dominate that part in a cell.", "known_error": "These weren't checked against measurements, and defect levels in a quenched cell's gap can inflate them. In 16 cells the electronic constant was a median 7% above that of a method in VASP, and the static one 11%.", "electronic_dielectric_constant": 12.3, "static_dielectric_constant": 16.1, "mean_born_charges_e": {"B": 0.11, "N": -2.7, "Si": 1.43}}, "notes_on_the_results": {"remarks": ["At this density 1 of the 6 melts ended with a large hole, or with no network that runs through the cell in all three directions, and is left out.", "The cells that count have small voids, as 4% of their volume lies over 2.5 Å from any atom."]}, "run_times": ["r²SCAN+rVV10 relaxation, perturbation theory with a field and Allen–Feldman sums in our DFT code (101 atoms): 546 s on 16 vCPUs (AMD EPYC)."]}